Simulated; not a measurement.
{"formula": "MgO", "space_group": "Fm-3m", "property": "lattice thermal conductivity", "of": {"temperature_K": 300}, "method": {"name": "the phonons' Boltzmann equation with three-phonon, four-phonon and isotope scattering, and wave-like tunnelling between branches, on forces from r²SCAN", "program": "The DFT code, phono3py 4.13 and FourPhonon 1.3, with our own scripts for the force constants", "known_error": "In our test of r²SCAN near 300 K on 44 crystals that are bonded in three dimensions, it lay typically 13% above single crystals' measured values and 50% above polycrystals', and one in ten was off by a factor of 2."}, "notes": ["The conductivity is a mean over directions, for the perfect lattice as it is at 0 K, whether or not that survives to this temperature.", "The force constants were fitted to the forces in 72 randomly displaced supercells, with Born charges found by perturbation theory with r²SCAN.", "The strongest bonds set the cubic forces' share, which says little of a loosely held atom.", "The carriers' medians are weighted by the heat that each mode carries, and that of the free path needn't be the product of the other two. These medians follow whichever modes still carry the heat, so more scattering can raise them.", "Branches are counted from the lowest at each wavevector.", "The phonons' mesh has 9,261 wavevectors, and a listed mode's share of the heat is that of all its equivalent wavevectors together. The modes nearest Γ also stand for the longer waves that the mesh misses, so their shares, and those of the lowest frequencies, depend on the mesh.", "The grains' walls are taken to scatter every phonon.", "Wavevectors q are in the reciprocal axes of the conventional cell.", "The remaining notes are on the crystal's structure and ground state.", "The gap in r²SCAN is typically 20 to 30% too narrow, by our tests."], "caution": "The crystal's structure or ground state is in some doubt; see the notes after the results.", "structure": {"cell": {"a": 4.204}, "sites": [["Mg", "4a", 0, 0, 0], ["O", "4b", 0.5, 0.5, 0.5]], "relaxed_in": "r²SCAN", "starting_structure": "a measured one from the Crystallography Open Database"}, "values": {"conductivity_W_per_m_K": 58, "isotopically_pure_conductivity_W_per_m_K": 66, "conductivity_in_100_nm_grains_W_per_m_K": 34, "lattice_thermal_diffusivity_mm2_per_s": 18, "isochoric_heat_capacity_MJ_per_m3_K": 3.28, "heat_carriers": {"median_free_path_nm": 43, "median_speed_km_per_s": 5.9, "median_lifetime_ps": 6.1, "percent_of_heat_capacity_that_carries_half_the_heat": 2.7}, "frequency_below_which_heat_is_carried_cm-1": {"50%": 216, "90%": 401}, "percent_of_heat_by_frequency_cm-1": {"0 to 50": 10, "50 to 100": 18, "100 to 150": 8, "150 to 200": 10, "200 to 250": 14, "250 to 300": 12, "300 to 350": 11, "350 to 400": 8, "400 to 450": 6, "over 450": 4}, "percent_of_heat_by_branch": {"1": 17, "2": 40, "3": 32, "4": 4, "5": 6, "6": 1}, "modes_that_carry_the_most_heat": [{"branch": 3, "at": "q = (1/21, 1/21, 1/21)", "equivalent_wavevectors": 8, "frequency_cm-1": 67, "speed_km_per_s": 10, "lifetime_ps": 140, "percent_of_heat": 9.0}, {"branch": 1, "at": "q = (2/21, 0, 0)", "equivalent_wavevectors": 6, "frequency_cm-1": 49, "speed_km_per_s": 6.5, "lifetime_ps": 240, "percent_of_heat": 4.2}, {"branch": 2, "at": "q = (2/21, 0, 0)", "equivalent_wavevectors": 6, "frequency_cm-1": 49, "speed_km_per_s": 6.5, "lifetime_ps": 240, "percent_of_heat": 4.2}, {"branch": 2, "at": "q = (2/21, 2/21, 0)", "equivalent_wavevectors": 12, "frequency_cm-1": 70, "speed_km_per_s": 6.5, "lifetime_ps": 130, "percent_of_heat": 4.0}, {"branch": 2, "at": "q = (1/7, 1/21, 1/21)", "equivalent_wavevectors": 24, "frequency_cm-1": 79, "speed_km_per_s": 6.1, "lifetime_ps": 34, "percent_of_heat": 1.6}, {"branch": 2, "at": "q = (4/21, 2/21, 0)", "equivalent_wavevectors": 24, "frequency_cm-1": 110, "speed_km_per_s": 6.3, "lifetime_ps": 31, "percent_of_heat": 1.4}, {"branch": 3, "at": "q = (2/21, 2/21, 0)", "equivalent_wavevectors": 12, "frequency_cm-1": 106, "speed_km_per_s": 9.7, "lifetime_ps": 15, "percent_of_heat": 1.0}, {"branch": 3, "at": "q = (5/21, 1/7, 1/21)", "equivalent_wavevectors": 48, "frequency_cm-1": 213, "speed_km_per_s": 8.7, "lifetime_ps": 5.5, "percent_of_heat": 0.9}], "heat_capacity_weighted_anharmonic_linewidth_percent_of_frequency": 0.72, "cubic_forces_at_classical_thermal_displacements_percent_of_harmonic": 12, "four_phonon_percent_of_heat_carrying_phonons_scattering": 10, "tunnelling_percent_of_conductivity": 0}, "measured": ["The measured thermal conductivity of the lattice is 52 W/(m K), at 300 K (quoted by Rakesh Roshan et al., arXiv:2110.13857, 2021).", "Defects scatter too, so a real sample's value tends to lie below a perfect crystal's.", "Measured: thermal conductivity 40 W/(m K) (ceramic, 293 K, dense).", "Measured: thermal conductivity 37.7 W/(m K) (cubic, 311 K).", "Measured: thermal conductivity 38 W/(m K) (polycrystal, 311 K, spectroscopically pure)."], "ground_state": {"method": "r²SCAN", "program": "dft", "energy_above_hull_meV_per_atom": 0, "magnetic_order": "none"}, "notes_on_the_results": {"notes": ["The conductivity would be 16% higher without four-phonon scattering, and 5% lower in the relaxation-time approximation.", "Our own correction for the longest sound waves, which phono3py's mesh samples poorly, gives 9% of the conductivity.", "A separate calculation of its harmonic spectrum, by frozen waves, found no imaginary mode at its own wavevectors.", "The remaining notes are on the crystal's structure and ground state.", "Learned potentials relaxed some other structures of this formula and put them higher, and DFT didn't calculate them, so one may still be lower."]}, "run_times": {"this_property": ["Drawing of randomly displaced supercells: 1 s on 4 vCPUs (AMD EPYC).", "r²SCAN single point, 76 runs: from 6 s (18 atoms, 18 k-points) to 38 s (30 atoms, 24 k-points) on 4 vCPUs (Intel Xeon), summing to 18 min.", "r²SCAN DFPT permittivity and Born charges with their ground state (2 atoms, 8×8×8 k-mesh, 8×8×8 k-mesh for the field's response in a reduced basis): 8 s on 4 vCPUs (Intel Xeon).", "phono3py and FourPhonon, phonon Boltzmann transport with three-phonon scattering and randomly sampled four-phonon processes, after a fit of force constants to given forces (2 atoms, 9,261 three-phonon q-points): 2.1 min on 16 vCPUs (AMD EPYC).", "Together these used 1.8 vCPU-hours."]}}